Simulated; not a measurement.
{"material": "amorphous Ta₂O₅", "defect": "Au in place of Ta", "method": "These results are calculated by density functional theory, in the hybrid HSE06 unless a key names another functional. The film is modelled by 6 periodic cells, with no surface, which were chosen from 8 for a low energy and a wide gap. First the learned potential PET-MAD-S 1.6 quenched them from the melt at about 70 K/ps, with springs to keep hot anions from pairing. r²SCAN then aged each by keeping whichever of over 100 local disturbances lowered it, and r²SCAN+rVV10 relaxed it to zero stress. Plain r²SCAN then relaxed its atoms once more. Each site is a random Ta atom of a cell. The film only relaxes about the defect, and isn't melted or annealed with it, so an impurity that was there during growth may be bonded otherwise. Our plane-wave PAW DFT code relaxed each charge at fixed volume and spin, first in r²SCAN (500 eV) from distorted starts and from the neighbouring charges' structures, and then in HSE06 (450 eV) from the best of those, at Γ. Spin–orbit coupling and zero-point motion are left out. Charged cells have Kumagai and Oba's correction, and vertical levels that of Gake et al., both in our own code, with the film's dielectric constants from perturbation theory in r²SCAN, at Γ in one to three of its cells.", "known_error": "In our tests, mostly on vacancies, H and main-group guests in oxides and nitrides, a site's thermodynamic level in HSE06 moved by 0.05 eV in VASP at the same structures (root mean square), by 0.2 in a cell four times as large, and by 0.2 with 60% more starts, which moved a mean of six sites by 0.1. Most hardly moved, and a few by 1 eV or more. Those starts moved HSE06's vertical levels by 0.4 eV, and formation energies in both HSE06 and r²SCAN by 0.2, apart from two sites in Si₃N₄. Where we compared them, HSE06's gaps of such cells lay from about 1.5 eV under measured ones (SiO₂ and AlN) to about 1 over (Nb₂O₅), so whether a level near an edge is in a real film's gap isn't settled.", "check_against_measurements": "In HSE06, eleven vertical levels in amorphous oxides were 0.9 eV from measured absorption, photoemission and detrapping energies (root mean square), which misses our bar of 0.6, though an absorption also has the attraction that these leave out. The error in a change was 1.2 eV, against 2.1 for predicting none. HSE06's thermodynamic levels in two silicate glasses failed against redox potentials in melts: under 80% of pairs were in order, and changes were worse than predicting none. A melt compensates each charge and these cells don't, and the errors follow the defect's charge, by about 1 eV for each unit.", "definitions": "A level is the Fermi level at which two relaxed charges are equal in energy, whatever barrier lies between them. A vertical level keeps the atoms of its first charge, and has no attraction between electron and hole. Each method's edges are its own highest filled and lowest empty levels of the same cell with nothing added. They can be tail states, and they and the film's own traps can lie on the miscoordinated atoms that a fast quench leaves. U is the level at which a charge gains an electron less that at which it loses one. It is given only at sites where every carrier is on or beside the defect, and the spin on the Au changes in both steps with no bond between anions made or broken, so its mean needn't be the difference of the mean levels. A carrier counts as spread if under about half of it lies in a sphere of 15 atoms' volume. So small a cell can't hold a shallow, hydrogen-like state. A state with no unpaired electron is spin-restricted. Each method has its own state of each charge, which is the lowest that it found, except that one with a spread carrier has to be 0.7 eV lower to count, and one with a carrier trapped elsewhere 0.5 eV. Charges that weren't tried can be lower, as the film itself can trap further carriers. A bond is any contact within 0.45 Å of the covalent radii's sum that no third atom bridges at over 80°. Formation energies have the Fermi level at the method's own valence edge, and exchange atoms with fcc Au and bcc Ta. They leave out what the glass itself gained, where undoing the defect shows a gain. If the Au held all the change, its formal valence would be the charge plus 5. An atom's spin or share is that in its Voronoi cell.", "charges_tried": ["0", "−1", "−2", "−3", "−4"], "site": "4 of 6", "place_angstrom": [1.27, 3.03, 11.06], "bonds_of_the_Ta_that_was_there_in_r2scan": "O at 1.85, O at 1.90, O at 1.94, O at 1.95, O at 2.13, O at 2.21 Å", "the_host_cells_atoms_by_number_of_bonds_in_r2scan": {"O": {"2": 60, "3": 15}, "Ta": {"4": 1, "5": 14, "6": 14, "7": 1}}, "structure_before_relaxing_made_from_the_r2scan_host": {"lattice_angstrom": [[11.385, -0.149, 0.019], [-0.15, 11.592, -0.033], [0.018, -0.032, 11.585]], "positions_angstrom": {"O1": [10.08, 2.67, 7.03], "O2": [6.6, 0.81, 3.03], "O3": [1.36, 6.99, 7.25], "O4": [3.78, 0.42, 7.86], "O5": [0.48, 7.33, 9.8], "O6": [8.26, 4.22, 11.68], "O7": [0.49, 2.14, 9.58], "O8": [6.89, 9.37, 9.47], "O9": [7.6, 3.61, 7.08], "O10": [2.51, 10.36, 0.51], "O11": [4.69, 9.65, 7.81], "O12": [7.02, 8.35, 1.96], "O13": [11.04, 9.82, 5.12], "O14": [7.84, -1.3, 3.63], "O15": [6.18, 9.3, 5.57], "O16": [6.3, 3.47, 1.63], "O17": [4.39, 12.11, 4.33], "O18": [3.3, 6.65, 11.03], "O19": [7.62, 5.57, 5.23], "O20": [2.9, 8.93, 9.8], "O21": [3.16, 3.26, 3.51], "O22": [10.96, 4.2, 2.57], "O23": [5.86, 11.61, 6.14], "O24": [5.0, 9.76, 3.15], "O25": [5.49, 5.91, 6.39], "O26": [0.71, 3.21, 4.6], "O27": [2.99, 5.38, 8.45], "O28": [10.39, 6.23, 0.28], "O29": [1.05, 8.03, 0.74], "O30": [7.23, 1.32, 10.94], "O31": [9.91, 0.61, 10.91], "O32": [1.83, 5.92, 3.08], "O33": [3.13, 7.97, 2.15], "O34": [2.7, 1.44, 5.53], "O35": [10.83, 11.57, 8.2], "O36": [8.93, 3.02, 9.53], "O37": [5.44, 6.15, 1.56], "O38": [9.92, 4.56, 5.12], "O39": [10.57, 9.06, 7.38], "O40": [4.81, 8.71, 12.05], "O41": [4.74, -0.13, -0.85], "O42": [8.76, 2.34, 4.22], "O43": [1.4, 4.73, 10.34], "O44": [5.26, 4.44, 10.68], "O45": [5.44, 7.28, 4.06], "O46": [7.19, 8.03, 7.38], "O47": [10.53, 6.99, 5.65], "O48": [8.61, 5.39, 2.57], "O49": [8.7, 2.24, 1.59], "O50": [7.46, 10.57, 0.38], "O51": [10.63, 3.26, 0.09], "O52": [1.69, 3.47, 1.33], "O53": [5.51, 6.9, 9.08], "O54": [4.97, 2.94, 6.67], "O55": [10.93, 4.89, 8.23], "O56": [8.29, 5.77, 8.56], "O57": [1.56, 8.15, 4.63], "O58": [6.59, 11.63, 8.61], "O59": [1.82, 9.71, 7.11], "O60": [1.99, 11.42, 9.68], "O61": [3.05, 2.33, 10.8], "O62": [9.18, 7.98, 10.01], "O63": [1.12, 0.97, 0.16], "O64": [9.67, 8.7, 1.1], "O65": [7.14, 6.5, 11.04], "O66": [0.72, 9.73, 2.76], "O67": [3.63, 1.03, 1.75], "O68": [6.24, 3.42, 4.28], "O69": [1.26, 0.86, 3.19], "O70": [10.63, 0.6, 5.22], "O71": [8.32, 10.63, 6.8], "O72": [10.82, 6.96, 3.08], "O73": [11.19, 9.85, 10.6], "O74": [8.25, 7.74, 4.51], "O75": [9.77, 11.05, 2.4], "Ta76": [10.14, 10.75, 6.67], "Ta77": [4.39, 1.2, 6.33], "Ta78": [9.17, 4.08, 8.09], "Ta79": [6.02, 10.81, 4.24], "Ta80": [3.07, 0.58, 0.01], "Ta81": [1.41, 4.15, 3.03], "Ta82": [7.3, 2.46, 2.95], "Ta83": [11.18, 10.98, 3.55], "Ta84": [6.26, 4.25, 5.96], "Ta85": [4.24, 5.78, 9.75], "Ta86": [8.92, 2.14, 11.29], "Ta87": [6.42, 4.98, 0.48], "Ta88": [9.8, 4.78, 1.17], "Ta89": [3.02, 1.44, 3.56], "Ta90": [6.43, 11.18, 10.41], "Ta91": [1.08, 5.91, 8.8], "Ta92": [5.16, 7.96, 2.25], "Ta93": [10.33, 2.7, 5.2], "Ta94": [8.29, 9.75, 1.81], "Ta95": [1.19, 7.81, 2.8], "Ta96": [0.49, 8.29, 6.22], "Ta97": [10.72, 8.1, 11.14], "Ta98": [2.96, 10.22, 8.42], "Ta99": [6.54, 9.98, 7.49], "Ta100": [7.51, 7.32, 9.38], "Ta101": [2.94, 8.55, 11.71], "Ta102": [0.22, 0.26, 10.04], "Ta103": [6.63, 7.31, 5.51], "Ta104": [9.4, 6.22, 4.26], "Au105": [1.27, 3.03, 11.06]}}, "gap_in_hse06_ev": 5.05, "gap_in_r2scan_ev": 3.94, "levels": [{"charges": "0/−1", "above_valence_edge_in_hse06_ev": 2.41, "below_conduction_edge_in_hse06_ev": 2.64, "above_valence_edge_in_r2scan_ev": 1.79}, {"charges": "−1/−2", "above_valence_edge_in_hse06_ev": 1.98, "below_conduction_edge_in_hse06_ev": 3.08, "above_valence_edge_in_r2scan_ev": 1.34}, {"charges": "−2/−3", "above_valence_edge_in_hse06_ev": 3.86, "below_conduction_edge_in_hse06_ev": 1.19, "above_valence_edge_in_r2scan_ev": 3.09}, {"charges": "−3/−4", "above_valence_edge_in_hse06_ev": 2.8, "below_conduction_edge_in_hse06_ev": 2.25, "above_valence_edge_in_r2scan_ev": 2.08}, {"charges": "0/−2", "above_valence_edge_in_hse06_ev": 2.19, "below_conduction_edge_in_hse06_ev": 2.86, "above_valence_edge_in_r2scan_ev": 1.57}, {"charges": "−2/−4", "above_valence_edge_in_hse06_ev": 3.33, "below_conduction_edge_in_hse06_ev": 1.72, "above_valence_edge_in_r2scan_ev": 2.58}], "vertical_levels": [{"from_charge": "0", "to_charge": "−1", "above_valence_edge_in_hse06_ev": 3.95, "below_conduction_edge_in_hse06_ev": 1.1}, {"from_charge": "−1", "to_charge": "0", "above_valence_edge_in_hse06_ev": 0.76, "below_conduction_edge_in_hse06_ev": 4.29}, {"from_charge": "−1", "to_charge": "−2", "above_valence_edge_in_hse06_ev": 3.61, "below_conduction_edge_in_hse06_ev": 1.44}, {"from_charge": "−2", "to_charge": "−1", "above_valence_edge_in_hse06_ev": 0.5, "below_conduction_edge_in_hse06_ev": 4.55}, {"from_charge": "−2", "to_charge": "−3", "above_valence_edge_in_hse06_ev": 5.12, "below_conduction_edge_in_hse06_ev": -0.07, "notes_on_hse06": ["Here it lies within the conduction band."]}, {"from_charge": "−3", "to_charge": "−2", "above_valence_edge_in_hse06_ev": 2.39, "below_conduction_edge_in_hse06_ev": 2.66}, {"from_charge": "−3", "to_charge": "−4", "above_valence_edge_in_hse06_ev": 5.13, "below_conduction_edge_in_hse06_ev": -0.08, "notes_on_hse06": ["Here it lies within the conduction band."]}, {"from_charge": "−4", "to_charge": "−3", "above_valence_edge_in_hse06_ev": 1.39, "below_conduction_edge_in_hse06_ev": 3.66}], "u_by_charge_in_hse06_ev": {"−1": -0.44, "−2": 1.88, "−3": -1.06}, "states_in_hse06": [{"charge": "0", "unpaired_electrons": 0, "carriers": "on or beside the defect", "lowest_of_the_charges_tried_at_fermi_levels": "below 2.19 eV", "formation_energy_in_r2scan_ev": 12.17, "bonds_of_the_added_Au": "O at 1.92, O at 1.93, O at 1.95, O at 1.96, O at 1.99, O at 2.04 Å", "unpaired_electrons_tried_in_either_method": [0, 2, 4], "starts": {"HSE06": 2, "r²SCAN": 16}, "largest_force_ev_per_angstrom": 0.012, "relaxed_positions_of_atoms_that_moved_over_0.15_angstrom": {"O22": [11.04, 4.2, 2.44], "O43": [1.25, 4.7, 10.42], "O52": [1.9, 3.64, 1.26], "Ta91": [1.05, 5.85, 8.95], "Au105": [1.17, 2.92, 11.16]}}, {"charge": "−1", "unpaired_electrons": 1, "carriers": "on or beside the defect", "formation_energy_in_r2scan_ev": 13.96, "correction_included_in_hse06_ev": 0.06, "bonds_of_the_added_Au": "O at 1.93, O at 1.94, O at 1.97, O at 2.01, O at 2.23, O at 2.36 Å", "atoms_with_most_spin": [{"atom": "O61", "spin": 0.42, "from_the_added_atom_angstrom": 2.2, "bonds": "Ta at 1.87, Au at 2.23 Å"}, {"atom": "Au105", "spin": 0.35}], "other_minima": [{"uncorrected_energy_over_this_in_hse06_ev": 0.2, "unpaired_electrons": 1}, {"uncorrected_energy_over_this_in_hse06_ev": 0.5, "unpaired_electrons": 1}, {"uncorrected_energy_over_this_in_hse06_ev": 0.56, "unpaired_electrons": 1}], "unpaired_electrons_tried_in_either_method": [1, 3], "starts": {"HSE06": 4, "r²SCAN": 14}, "largest_force_ev_per_angstrom": 0.035, "relaxed_positions_of_atoms_that_moved_over_0.15_angstrom": {"O2": [6.5, 0.86, 3.14], "O7": [0.63, 2.15, 9.5], "O17": [4.3, 12.01, 4.39], "O22": [11.07, 4.27, 2.4], "O26": [0.67, 3.14, 4.39], "O43": [1.24, 4.74, 10.37], "O49": [8.57, 2.08, 1.56], "O51": [10.45, 3.33, 0.09], "O52": [1.99, 3.73, 1.22], "O61": [3.38, 2.18, 10.73], "O63": [1.23, 1.07, 0.14], "Ta81": [1.49, 4.19, 2.91]}}, {"charge": "−2", "unpaired_electrons": 0, "carriers": "on or beside the defect", "lowest_of_the_charges_tried_at_fermi_levels": "above 2.19 eV and below 3.33 eV", "formation_energy_in_r2scan_ev": 15.3, "correction_included_in_hse06_ev": 0.24, "bonds_of_the_added_Au": "O at 1.93, O at 1.94, O at 1.97, O at 1.98 Å", "other_minima": [{"uncorrected_energy_over_this_in_hse06_ev": 0.13, "unpaired_electrons": 0}], "unpaired_electrons_tried_in_either_method": [0, 2], "starts": {"HSE06": 3, "r²SCAN": 14}, "largest_force_ev_per_angstrom": 0.012, "relaxed_positions_of_atoms_that_moved_over_0.15_angstrom": {"O1": [10.2, 2.82, 6.91], "O2": [6.35, 0.94, 3.37], "O7": [0.99, 2.17, 9.68], "O10": [2.54, 10.12, 0.62], "O14": [7.68, -1.21, 3.53], "O17": [4.11, 11.82, 4.54], "O18": [3.25, 6.48, 10.99], "O19": [7.78, 5.63, 5.41], "O21": [3.19, 3.14, 3.29], "O22": [11.25, 4.43, 2.27], "O26": [0.71, 3.13, 4.2], "O27": [2.79, 5.21, 8.57], "O28": [10.21, 6.33, 0.16], "O30": [7.18, 1.35, 10.78], "O31": [9.96, 0.68, 10.78], "O32": [1.92, 5.98, 3.41], "O34": [2.77, 1.71, 5.62], "O35": [10.97, 11.67, 8.22], "O38": [10.08, 4.57, 4.94], "O40": [4.78, 8.5, 12.03], "O41": [4.77, -0.25, -0.71], "O42": [8.86, 2.41, 4.05], "O43": [0.72, 4.82, 10.36], "O49": [8.38, 1.83, 1.51], "O51": [10.38, 3.2, 0.3], "O52": [2.3, 4.37, 1.05], "O55": [10.81, 5.13, 8.01], "O60": [2.1, 11.31, 9.78], "O61": [3.3, 2.13, 11.26], "O63": [1.16, 0.67, 0.31], "O67": [3.6, 0.7, 2.02], "O68": [6.37, 3.62, 4.24], "O69": [1.21, 0.75, 3.29], "Ta80": [3.06, 0.4, 0.22], "Ta81": [1.65, 4.31, 2.77], "Ta89": [2.92, 1.38, 3.68], "Ta91": [0.93, 5.91, 8.88], "Ta93": [10.43, 2.72, 5.06], "Ta101": [2.91, 8.38, 11.7], "Ta102": [0.4, 0.44, 10.13], "Au105": [1.85, 3.37, 10.98]}}, {"charge": "−3", "unpaired_electrons": 1, "carriers": "on or beside the defect", "formation_energy_in_r2scan_ev": 18.39, "correction_included_in_hse06_ev": 0.6, "bonds_of_the_added_Au": "O at 1.99, O at 2.02, O at 2.16, O at 2.21, Ta at 3.30 Å", "atoms_with_most_spin": [{"atom": "Au105", "spin": 0.55}, {"atom": "O52", "spin": 0.11, "from_the_added_atom_angstrom": 2.2, "bonds": "Ta at 1.78, Au at 2.16 Å"}, {"atom": "O7", "spin": 0.1, "from_the_added_atom_angstrom": 2.2, "bonds": "Ta at 1.79, Au at 2.21 Å"}], "other_minima": [{"uncorrected_energy_over_this_in_hse06_ev": 0.07, "unpaired_electrons": 1}], "unpaired_electrons_tried_in_either_method": [1], "starts": {"HSE06": 2, "r²SCAN": 13}, "largest_force_ev_per_angstrom": 0.024, "relaxed_positions_of_atoms_that_moved_over_0.15_angstrom": {"O1": [10.17, 2.8, 6.94], "O2": [6.4, 0.91, 3.29], "O5": [0.43, 7.51, 9.72], "O7": [0.86, 2.16, 9.51], "O10": [2.66, 10.21, 0.6], "O14": [7.72, -1.23, 3.57], "O17": [4.16, 11.9, 4.48], "O19": [7.75, 5.61, 5.37], "O22": [11.26, 4.4, 2.32], "O26": [0.69, 3.09, 4.28], "O27": [2.85, 5.32, 8.51], "O28": [10.28, 6.32, 0.16], "O32": [1.9, 6.03, 3.42], "O34": [2.69, 1.56, 5.68], "O38": [10.07, 4.58, 4.96], "O40": [4.82, 8.51, 12.04], "O41": [4.79, -0.3, -0.75], "O42": [8.83, 2.42, 4.08], "O43": [0.91, 4.92, 10.37], "O49": [8.44, 1.9, 1.53], "O51": [10.42, 3.25, 0.22], "O52": [2.38, 4.22, 1.24], "O55": [10.81, 5.1, 8.05], "O57": [1.59, 8.3, 4.66], "O61": [3.6, 2.04, 10.92], "O63": [1.19, 0.81, 0.26], "O67": [3.55, 0.93, 1.97], "O68": [6.34, 3.59, 4.24], "Ta80": [3.05, 0.53, 0.16], "Ta81": [1.66, 4.32, 2.87], "Ta89": [2.91, 1.42, 3.71], "Ta102": [0.37, 0.53, 10.06], "Au105": [2.12, 3.41, 10.83]}}, {"charge": "−4", "unpaired_electrons": 0, "carriers": "on or beside the defect", "lowest_of_the_charges_tried_at_fermi_levels": "above 3.33 eV", "formation_energy_in_r2scan_ev": 20.47, "correction_included_in_hse06_ev": 1.0, "bonds_of_the_added_Au": "O at 1.96, O at 1.97, Ta at 2.83 Å", "unpaired_electrons_tried_in_either_method": [0, 2], "starts": {"HSE06": 2, "r²SCAN": 14}, "largest_force_ev_per_angstrom": 0.014, "relaxed_positions_of_atoms_that_moved_over_0.15_angstrom": {"O1": [9.9, 2.64, 7.04], "O3": [1.27, 6.83, 7.14], "O4": [3.71, 0.3, 7.7], "O5": [0.42, 7.46, 9.68], "O7": [0.67, 2.16, 9.32], "O10": [2.67, 10.32, 0.55], "O18": [3.38, 6.59, 11.16], "O21": [3.25, 3.44, 3.94], "O26": [0.65, 3.22, 4.75], "O27": [2.92, 5.56, 8.48], "O31": [10.01, 0.72, 10.84], "O32": [1.92, 5.87, 2.84], "O41": [4.87, -0.34, -0.79], "O43": [1.25, 4.92, 10.39], "O44": [5.46, 4.49, 10.71], "O52": [1.85, 2.76, 2.08], "O53": [5.51, 6.78, 9.18], "O59": [1.81, 9.55, 7.14], "O61": [3.88, 2.01, 10.69], "O63": [1.34, 0.95, 0.12], "O66": [0.64, 9.6, 2.75], "O67": [3.79, 1.03, 1.8], "O69": [1.39, 0.61, 3.34], "Ta81": [1.47, 4.1, 3.23], "Ta89": [2.99, 1.64, 3.44], "Ta102": [0.42, 0.58, 10.01], "Au105": [2.57, 3.48, 10.59]}}]}